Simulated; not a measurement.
{"formula": "GeSeS", "space_group": "P2_1/c", "property": "Seebeck coefficient against doping and temperature", "of": {"carriers": "electrons"}, "method": {"name": "Boltzmann equation at a constant relaxation time, on HSE06's bands with spin–orbit coupling, as our own script fitted them to its levels and r²SCAN's", "program": "The DFT code and BoltzTraP2 26.3.1", "known_error": "In our only tests with gaps over 1 eV in r²SCAN, on three oxides and TiCoSb, whose gaps reach 2.2 eV, it fell short of all 14 measured coefficients, typically by a third. Our checks add no k-points between the lines that a note describes, so a value can occasionally be off by several times what they show, above all where many bands cross near an edge, as in a supercell."}, "notes": ["Each mass is that of one parabolic band with as many electrons and the same conductivity or Seebeck coefficient.", "The values without an axis are for grains of all orientations side by side. In so low a symmetry the axes are the conductivity's principal ones, which are found anew at each doping and temperature.", "While one sign of carrier conducts, the coefficient depends on how the relaxation time changes with energy, and not on its length. The second set of values has scattering in proportion to the density of states, which in doped crystals missed measurements by more, nearly always falling short, and sometimes had the wrong sign.", "The highest power factor is sought among the dopings of 10¹⁷ to 10²¹ per cm³ that give the coefficient the carriers' own sign, and leave the Fermi level within 0.5 eV of the gap.", "Doping only moves the Fermi level in the static crystal's bands, which is crude at 10²¹ per cm³. Phonon drag and polarons are left out, and whether the crystal can be so doped or so heated isn't calculated.", "The remaining notes are on the crystal's structure and ground state.", "The gap in r²SCAN+rVV10 is typically 20 to 30% too narrow, by our tests."], "structure": {"cell": {"a": 6.207, "b": 8.434, "c": 5.989, "beta": 99.86}, "sites": [["Ge", "4e", 0.1269, 0.1388, 0.1275], ["Se", "4e", 0.2529, 0.6076, 0.5073], ["S", "4e", 0.2533, 0.1385, 0.4985]], "relaxed_in": "r²SCAN+rVV10", "starting_structure": "a calculated one, made by putting other elements into a structure from the Materials Project or the Crystallography Open Database and relaxing it with the learned potential PET-OMat"}, "values": {"net_doping_per_cm3": [1e+18, 1e+19, 1e+20, 1e+21], "seebeck_coefficient_microvolt_per_K": {"300 K": [-498, -302, -128, -38], "600 K": [-594, -396, -208, -72], "900 K": [-652, -454, -262, -102]}, "seebeck_coefficient_with_scattering_by_density_of_states_microvolt_per_K": {"300 K": [-447, -252, -85, -14], "600 K": [-534, -337, -150, -28], "900 K": [-587, -390, -198, -47]}, "seebeck_coefficient_by_axis_microvolt_per_K": {"best conducting": {"300 K": [-498, -303, -129, -40], "600 K": [-596, -399, -212, -77], "900 K": [-657, -459, -267, -107]}, "second": {"300 K": [-500, -304, -130, -37], "600 K": [-596, -399, -211, -66], "900 K": [-652, -454, -260, -93]}, "third": {"300 K": [-496, -300, -123, -33], "600 K": [-584, -387, -198, -66], "900 K": [-641, -443, -250, -96]}}, "conductivity_over_relaxation_time_1e18_per_ohm_m_s": {"300 K": [0.044, 0.43, 4.1, 30], "600 K": [0.039, 0.39, 3.7, 29], "900 K": [0.035, 0.35, 3.4, 27]}, "conductivity_over_relaxation_time_by_axis_1e18_per_ohm_m_s": {"best conducting": {"300 K": [0.068, 0.68, 6.4, 50], "600 K": [0.062, 0.62, 5.9, 48], "900 K": [0.056, 0.56, 5.5, 46]}, "second": {"300 K": [0.032, 0.32, 3.1, 24], "600 K": [0.029, 0.29, 2.8, 22], "900 K": [0.026, 0.26, 2.6, 20]}, "third": {"300 K": [0.031, 0.3, 2.8, 17], "600 K": [0.026, 0.26, 2.4, 16], "900 K": [0.022, 0.22, 2.1, 15]}}, "fermi_level_above_the_conduction_band_bottom_eV": {"300 K": [-0.08, -0.02, 0.06, 0.28], "600 K": [-0.23, -0.11, 0.03, 0.27], "900 K": [-0.4, -0.22, -0.03, 0.25]}, "conductivity_mass_in_electron_masses": {"300 K": [0.64, 0.65, 0.68, 0.93], "600 K": [0.72, 0.72, 0.75, 0.97], "900 K": [0.81, 0.81, 0.84, 1.0]}, "seebeck_mass_in_electron_masses": {"300 K": [1.0, 1.0, 1.1, 1.3], "600 K": [1.1, 1.1, 1.1, 1.2], "900 K": [1.1, 1.1, 1.2, 1.2]}, "highest_power_factor_over_relaxation_time_1e10_W_per_m_K2_s": {"300 K": 6.8, "600 K": 18, "900 K": 31}, "doping_at_that_power_factor_per_cm3": {"300 K": 9e+19, "600 K": 3e+20, "900 K": 5e+20}, "seebeck_coefficient_at_that_power_factor_microvolt_per_K": {"300 K": -138, "600 K": -135, "900 K": -148}, "gap_of_these_bands_eV": 2.58}, "ground_state": {"method": "r²SCAN+rVV10", "program": "dft", "energy_above_hull_meV_per_atom": 7, "magnetic_order": "none"}, "notes_on_the_results": {"notes": ["The bands are r²SCAN's, corrected by a fit to HSE06's own levels at 37 k-points. Near the edges the fit misses a point that is left out of it by about 4 meV, on average.", "The bands have a gap of 2.58 eV, against a gap of 1.96 eV in r²SCAN with spin–orbit coupling.", "Within 0.3 eV of their bottom, the conduction bands have minima at a point near k = (0.43, 0, −0.33) (2 valleys). Here k is in the reciprocal axes of the conventional cell. Valleys with a barrier of under 15 meV between them count as one. Where two bands cross, the interpolation can make the crossing look like a valley.", "The sums count the calculated bands' states within 1.2 eV of the band edges, with BoltzTraP2's limit on the Fermi function's argument (fd._FD_XMAX) set to 60. For the second set, our script finds the mean squared velocity at each energy in bins of 0.005 meV, on up to eight randomly shifted k-meshes.", "BoltzTraP2 interpolated the bands from 876 k-points that symmetry leaves distinct, and misses further points near the edges by about 2 meV. The crystal's lattice planes lie up to 8.4 Å apart, so each k-point near a band edge was put on a line of 12 across the zone, at right angles to those planes. As a check, the sums were repeated with lines of half as many, and with a Fourier series that is smoother from one line to the next, each time with other random shifts. That changes the given tables of Seebeck coefficients and conductivities by 1% or less, with a coefficient's size taken as at least 86 μV/K and at most 500."]}, "run_times": {"this_property": ["r²SCAN single point, 2 runs (12 atoms): 9 s (36 k-points) and 17 s (126 k-points) on 4 vCPUs (AMD EPYC).", "r²SCAN single point with band energies, 2 runs (12 atoms, 36 k-points): 8 s (bands at 56 k-points) and 12 s (bands at 95 k-points) on 16 vCPUs (AMD EPYC).", "r²SCAN single point with band energies, 2 runs (12 atoms, 36 k-points): 13 s (bands at 30 k-points) and 16 s (bands at 10 k-points) on 4 vCPUs (AMD EPYC).", "r²SCAN+SOC single point with band energies, 13 runs (12 atoms, 36 k-points): from 13 s (bands at 7 k-points) to 48 s (bands at 93 k-points) on 16 vCPUs, summing to 7.4 min.", "Gaussian-process model of a hybrid's correction to the bands, 3 runs: 2 to 3 s each on 4 vCPUs, summing to 7 s.", "HSE06+SOC single point with band energies, 2 runs (12 atoms, 12 k-points, light settings): 3.7 min (bands at 18 k-points) and 4.2 min (bands at 12 k-points) on 16 vCPUs (AMD EPYC).", "BoltzTraP2, band interpolation and Boltzmann transport, 3 runs (12 atoms, 11 bands): from 16 s to 24 s (both of those: 876 irreducible k-points) on 4 vCPUs (AMD EPYC), summing to 64 s.", "BoltzTraP2, band interpolation and search for valleys (12 atoms, 11 bands, 322 irreducible k-points): 5 s on 4 vCPUs (AMD EPYC).", "Together these used 4.3 vCPU-hours."]}}